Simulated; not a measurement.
{"formula": "Ce7Ir3", "space_group": "P6_3mc", "property": "a calculation that gave no result", "of": {"calculation": "relaxation and ground state"}, "method": {"name": "r²SCAN", "program": "dft"}, "structure": {"cell": {"a": 9.88, "c": 6.137}, "sites": [["Ce", "2b", "1/3", "2/3", 0], ["Ce", "6c", 0.1284, 0.8716, 0.2059], ["Ce", "6c", 0.4625, 0.5375, 0.4974], ["Ir", "6c", 0.1868, 0.8132, 0.7551]], "relaxed_in": null, "starting_structure": "a calculated one from the Materials Project"}, "notes_on_the_results": {"notes": ["It was stopped before it finished."]}, "run_times": {"relaxation_and_ground_state": ["r²SCAN single point, 2 runs (20 atoms): 42 s (112 k-points, light settings) and 75 s (36 k-points, spin-polarised) on 4 vCPUs (AMD EPYC).", "r²SCAN single point, 21 runs (20 atoms, 112 k-points, spin-polarised, light settings): 2.1 to 7.0 min each on 16 vCPUs (AMD EPYC), summing to 81 min.", "r²SCAN relaxation, 2 runs (20 atoms, 96 k-points, spin-polarised): 27 min (10 steps) and 54 min (8 steps) on 16 vCPUs (AMD EPYC).", "r²SCAN relaxation, 4 runs (20 atoms, spin-polarised): from 41 min (200 k-points, 6 steps) to 3.8 h (96 k-points, 15 steps) on 32 vCPUs, summing to 8.9 h.", "r²SCAN single point, 44 runs (spin-polarised): from 6.0 min (20 atoms, 112 k-points, light settings) to 66 min (40 atoms, 4×4×4 k-mesh, light settings) on 16 vCPUs (AMD EPYC), summing to 20 h.", "r²SCAN single point, 9 runs (20 atoms, spin-polarised): from 24 min (112 k-points, light settings) to 59 min (175 k-points) on 32 vCPUs, summing to 6.3 h.", "r²SCAN single point, with its SCF unconverged, 11 runs (20 atoms, spin-polarised): from 7.4 min (112 k-points, light settings) to 26 min (175 k-points) on 16 vCPUs (AMD EPYC), summing to 2.6 h.", "r²SCAN relaxation, with its SCF unconverged, 6 runs (20 atoms, spin-polarised): from 8.1 min (96 k-points) to 26 min (175 k-points) on 16 vCPUs (AMD EPYC), summing to 98 min.", "Together these used 914 vCPU-hours."]}}